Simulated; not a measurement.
{"formula": "Ti4CN", "space_group": "P2_1/c", "property": "surface energy and work function", "of": {"face": "(1 0 0)", "terminations": ["Ti, with C at 0.80 Å beneath it as cut", "Ti, with N at 0.75 Å beneath it as cut"]}, "method": {"name": "r²SCAN on a slab", "program": "dft", "known_error": "In our r²SCAN tests, work functions were 0.2 eV too low on average and up to 0.7 (37 faces of 16 crystals), and five elements' mean surface energies within 21% of measurement; compounds' are untested."}, "notes": ["The surface stress is rough: in our test on one face of a metal, it went from 0.8 to 1.9 N/m with the mesh and the thickness.", "The cut breaks 48.1 Ti–Ti (2.84 to 3.13 Å), 6.9 Ti–C (2.12 Å) and 6.9 Ti–N (2.07 Å) bonds per nm², for the two new faces together.", "The slab's two sides differ, so its energy and stress are their means, and any pair of numbers is in the order of the terminations.", "The slab is bare and stoichiometric. A learned potential (PET-OMat) chose its cut and starting positions, from which r²SCAN relaxed it, with its middle held. A reconstruction may have been missed, and no other thickness was tried."], "values": {"mean_surface_energy_J_per_m2": 2.81, "work_function_eV": [2.71, 3.0], "mean_tensile_surface_stress_averaged_over_directions_N_per_m": 1.9, "outer_atoms_move_out_from_slab_middle_A": [{"Ti": -0.26}, {"Ti": -0.23}]}, "structure": {"cell": {"a": 5.85, "b": 4.971, "c": 5.851, "beta": 116.53}, "sites": [["Ti", "4e", 0.1537, 0.2013, 0.3551], ["Ti", "4e", 0.3562, 0.7019, 0.6529], ["C", "2a", 0, 0, 0], ["N", "2d", 0.5, 0, 0.5]], "relaxed_in": "r²SCAN", "starting_structure": "a calculated one from the Alexandria database", "slab": {"atoms": 24, "thickness_A": 10.5, "surface_cell": {"a": 4.97, "b": 5.85, "gamma": 90.0}}}, "ground_state": {"method": "r²SCAN", "program": "dft", "energy_above_hull_meV_per_atom": 0, "magnetic_order": "none"}, "run_times": {"this_property": ["The learned potential PET-OMat, first guess at the structure, which DFT may not use (12 atoms): 7 s on 4 vCPUs (Intel Xeon).", "The learned potential PET-OMat, screening and relaxations of candidate slabs, 3 runs (at most 112 atoms): from 60 s (1 face) to 4.3 min (13 faces) on 16 vCPUs (AMD EPYC), summing to 6.6 min.", "r²SCAN relaxation in a fixed cell, 2 runs (cell with vacuum, 6 steps): 48 s (36 atoms, 30 k-points) and 56 s (24 atoms, 56 k-points) on 16 vCPUs (AMD EPYC).", "r²SCAN relaxation in a fixed cell (24 atoms, 56 k-points, cell with vacuum, 6 steps): 5 s on one H100 GPU.", "r²SCAN single point (36 atoms, 72 k-points, cell with vacuum): 5 s on one H100 GPU.", "r²SCAN single point, 2 runs (12 atoms): 15 s (1,430 k-points) and 51 s (1,368 k-points) on 16 vCPUs (AMD EPYC).", "r²SCAN single point, 3 runs: from 90 s (12 atoms, 1,430 k-points) to 2.9 min (24 atoms, 110 k-points, cell with vacuum) on 4 vCPUs, summing to 5.9 min.", "Together these used 2.9 vCPU-hours and 9 s of an H100.", "These runs were for 3 cuts of its faces together."]}}